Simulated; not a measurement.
{"formula": "KCaHoBr6", "space_group": "P-31c", "property": "band gap", "method": {"name": "HSE06, without phonons or spin–orbit coupling", "program": "our DFT code"}, "notes": ["HSE06's band edges were sought on its k-mesh, at points where the ground state's bands lie at or near their edges, and where its own levels pointed to a narrower gap. So a place that symmetry doesn't fix is usually taken from those bands, and is only rough.", "Real 4f levels can lie within the gap, and absorb light below it.", "Coordinates of k are in the reciprocal axes of the conventional cell.", "The remaining notes are on the crystal's structure and ground state.", "Ho is calculated as trivalent, with its 4f electrons held in the core, so their moment and levels are left out. Its PAW file is pslibrary's, regenerated with an added f projector that was set by agreement with VASP."], "structure": {"cell": {"a": 7.321, "c": 13.61}, "sites": [["K", "2b", 0, 0, 0], ["Ca", "2c", "1/3", "2/3", 0.25], ["Ho", "2d", "2/3", "1/3", 0.25], ["Br", "12i", 0.0106, 0.373, 0.6316]], "relaxed_in": "r²SCAN+rVV10", "starting_structure": "a calculated one from the Alexandria database"}, "values": {"band_gap_eV": 5.8, "gap_type": "indirect", "valence_top_at": "near k = (0.22, 0, 0)", "conduction_bottom_at": "M", "least_direct_gap_eV": 5.84, "least_direct_gap_at": "M"}, "ground_state": {"method": "r²SCAN+rVV10", "program": "our DFT code", "energy_above_hull_meV_per_atom": 9, "band_gap_eV": 5.04, "magnetic_order_without_4f_moments": "none"}, "notes_on_the_results": {"notes": ["At their nearest, the two edges' k-points lie 0.28 Å⁻¹ apart."], "on_the_method": {"known_error": "In our tests on ten ionic halides to which it gave 4 to 6 eV, HSE06 was 1.1 to 2.6 eV narrower than the measured band gap."}}, "run_times": {"this_property": ["Our DFT code, HSE06 single point with band energies (18 atoms, 12 k-points, bands at 4 k-points): 4.2 min on 16 vCPUs (Intel Xeon)."]}}